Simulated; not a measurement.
{"formula": "RbTlS", "space_group": "Pnma", "property": "band gap", "method": {"name": "HSE06, without phonons or spin–orbit coupling, but for the values that name the coupling", "program": "dft", "known_error": "In our tests on 150 semiconductors to which it gave 1 to 4 eV, HSE06 missed the measured gap by 0.3 eV on average, and was up to about 1 eV too narrow in ionic ones."}, "notes": ["HSE06's band edges were sought on its k-mesh, at points where the ground state's bands lie at or near their edges, and where its own levels pointed to a narrower gap. So a place that symmetry doesn't fix is usually taken from those bands, and is only rough.", "The change that spin–orbit coupling makes to the gap is from HSE06 made self-consistent with it.", "In our tests on 16 gaps under 4 eV, HSE06 with the coupling was 0.2 eV narrower than measured on average, and it can be 1 eV narrower in an ionic crystal.", "Coordinates of k are in the reciprocal axes of the conventional cell."], "values": {"band_gap_eV": 2.34, "gap_type": "indirect", "valence_top_at": "Γ", "conduction_bottom_at": "zone-boundary point k = (0.5, 0, 0.5)", "least_direct_gap_eV": 2.45, "least_direct_gap_at": "near k = (0.4, 0, 0)", "band_gap_with_spin_orbit_eV": 2.27, "least_direct_gap_with_spin_orbit_eV": 2.35}, "structure": {"cell": {"a": 7.708, "b": 4.077, "c": 12.315}, "sites": [["Rb", "4c", 0.0374, 0.25, 0.21], ["Tl", "4c", 0.2967, 0.25, 0.9583], ["S", "4c", 0.1514, 0.25, 0.6137]], "relaxed_in": "r²SCAN+rVV10", "starting_structure": "a calculated one from the Open Quantum Materials Database"}, "ground_state": {"method": "r²SCAN+rVV10", "program": "dft", "energy_above_hull_meV_per_atom": 0, "band_gap_eV": 1.91, "band_gap_with_spin_orbit_eV": 1.84, "magnetic_order": "none"}, "run_times": {"this_property": ["HSE06 single point with band energies, 2 runs (12 atoms): 10 s (18 k-points, bands at 2 k-points) and 15 s (30 k-points, bands at 7 k-points) on 16 vCPUs (Intel Xeon).", "HSE06+SOC single point with band energies (12 atoms, 18 k-points, bands at 2 k-points): 37 s on 32 vCPUs (Intel Xeon).", "Together these used 26 vCPU-minutes."]}}